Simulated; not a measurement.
{"material": "amorphous SiO₂/largely crystalline HfO₂ with an oxide layer of 75% Ga and 25% C", "family": "dipole layers between amorphous silica and largely crystalline hafnia", "design": {"dopant": "C", "codopant": "Ga", "share": 75}, "added_cations_1e14_per_cm2": {"C": 1.81, "Ga": 5.44}, "method": "Learned potentials made this structure. NEP89 quenched the two films, and PET-MAD relaxed them, and then, with every mass set to 25 u, melted the middle of the stack at 5000 K, held it at 3200 K for 4.5 ps, cooled it to 1400 K in 9 ps and then to 100 K, and relaxed it. r²SCAN at 500 eV (PAW, Γ point, dipole correction) then relaxed it for up to 12 steps, towards 0.12 eV/Å. Atoms tagged 0 stayed where the potentials put them, and those tagged 2 moved as one body. The undoped stacks' and crystalline oxides' values were calculated beforehand in the DFT code, with the same PAW files. A threshold shift is the vacuum step of a blank, which is the same stack with a layer of HfO₂, less this stack's. In trials with C alone, no chain of bonds joined the silica to the hafnia in 12 of 16 cells. The shift of such a cell is that of two separate faces with the oxide between them, and not of a bonded gate stack. About half of the carbon was free CO₂.", "check_against_measurements": "This method missed its check: for six elements, differences between mean shifts were 0.32 V off, where 0.25 was allowed and predicting no change gives 0.44. That supports a large change's direction, and not its size. The other quantities are unchecked. No measured shift was compared for C. No measured shift was compared for Ga.", "limits": "There is no silicon channel, gate metal or fixed charge, and the layer was put at the interface by hand. The potentials have no explicit long-range electrostatics. PET-MAD's energies favour large dipoles more than r²SCAN's do, so it probably exaggerates differences between layers. The slab's free faces can set its gap. The melt's height is fixed by an assumed volume for each oxide, which the added thickness mostly repeats.", "note": "This is one small glass. Its step scatters from glass to glass by 0.6 to 1.2 V, depending on the layer, so only the mean of many is a prediction. A state's shares are as the DFT code divides it among the atoms, and another division would give other shares.", "zero_of_the_shifts": "The blank only adds HfO₂ to HfO₂, which should shift nothing, yet its vacuum step lies 0.26 ± 0.05 V from that of the stack with no layer, for an unknown cause. So the zero of these shifts is unsure by about that much, and those from the blank were mostly more negative than the measured ones.", "threshold_shift_of_all_cells_V": {"mean": 0.051, "standard_error": 0.082, "cells": 126, "mean_from_the_stack_with_no_layer": 0.314}, "r2SCAN": {"vacuum_step_hafnia_less_silica_eV": -2.199, "slab_gap_eV": 3.165, "highest_filled_state_shares": {"Si": 0.02, "O": 0.96, "Hf": 0.0, "Ga": 0.02, "C": 0.0}, "lowest_empty_state_shares": {"Si": 0.03, "O": 0.54, "Hf": 0.06, "Ga": 0.37, "C": 0.0}, "threshold_shift_V": 0.826, "largest_force_left_eV_per_angstrom": 0.104, "dopants": {"C": {"effective_coordination_number": 2.49, "oxygen_bond_angstrom": 1.22, "share_of_its_oxygens_on_Si": 0.0, "share_of_its_oxygens_on_Hf": 0.4}, "Ga": {"effective_coordination_number": 3.83, "oxygen_bond_angstrom": 1.855, "share_of_its_oxygens_on_Si": 0.44, "share_of_its_oxygens_on_Hf": 0.39}}, "Si_O_Si_bridges": 44, "oxygens_on_one_Si": 8, "O_O_bonds": 0}, "structure_from_the_learned_potentials": {"cell_angstrom": [10.5, 10.5, 29.0], "elements": "Si Si Si O Si O Si O O O O Si Si Si Si O O Si O Si Si O O Si O Si O O Si O O Si O Si O Si Si O Si Si Si O O O O O O O O Si O O O O Si O O O O O O O O O O O O O O O O O O Hf Hf O O O O O O O O O Hf O O O O O O O O Hf O O O Hf O Hf O O Hf O Hf Hf Hf O O O Hf O O Hf Hf O O Hf O O Hf Hf O O O Hf Hf O O Hf Hf O Hf O O O O Hf Hf O O Hf O O O Ga O O O O O O O O O Ga O O Ga Ga Ga Ga O C C", "tags": "101111000111011101011101101001101000010001110000010101001001000001010111211112112111222122212111221211221122222222112222112121111211212112121221111111111111111111111", "positions_angstrom": [[1.895, 7.856, 10.902], [4.583, 10.281, 6.201], [5.547, 6.138, 11.162], [0.558, 0.382, 11.248], [8.366, 9.109, 13.465], [8.403, 3.927, 10.151], [7.96, 3.932, 8.587], [3.571, 0.845, 5.444], [2.392, 4.998, 7.706], [0.524, 4.073, 11.0], [5.809, 6.851, 9.738], [8.504, 6.422, 11.99], [2.43, 1.911, 5.96], [4.152, 1.327, 13.033], [4.496, 3.115, 10.583], [2.836, 0.848, 9.864], [4.439, 0.126, 7.804], [1.872, 3.887, 11.929], [9.932, 1.533, 7.46], [9.478, 3.788, 11.378], [9.495, 0.775, 11.358], [4.581, 7.145, 12.016], [4.771, 2.489, 8.982], [2.15, 0.193, 11.146], [5.194, 4.57, 10.846], [3.667, 1.329, 8.606], [2.753, 6.778, 9.979], [2.744, 3.464, 5.532], [8.448, 7.494, 6.758], [6.739, 8.926, 13.836], [2.741, 0.795, 12.504], [3.612, 7.319, 6.488], [0.557, 8.339, 10.076], [7.721, 10.218, 6.02], [0.664, 5.128, 5.84], [2.115, 6.365, 8.537], [6.062, 6.389, 8.227], [9.274, 2.274, 11.954], [2.249, 4.91, 6.081], [8.604, 1.15, 8.313], [9.87, 1.815, 5.856], [2.908, 3.286, 10.801], [8.942, 6.807, 10.474], [9.12, 4.99, 12.426], [9.361, 3.34, 5.518], [0.924, 1.578, 5.391], [7.606, 2.42, 8.129], [9.434, 7.773, 8.036], [8.337, 8.736, 5.718], [10.068, 7.252, 9.399], [4.711, 6.505, 7.367], [4.966, 2.045, 11.787], [7.852, 10.403, 7.632], [8.682, 10.2, 12.295], [9.651, 4.77, 6.262], [9.295, 4.494, 7.835], [0.562, 6.086, 8.932], [6.132, 10.405, 5.675], [3.072, 6.178, 5.432], [4.606, 3.405, 18.013], [4.128, 8.732, 5.902], [7.008, 7.414, 7.452], [8.808, 6.131, 5.928], [6.715, 4.896, 8.216], [2.352, 7.602, 7.498], [8.868, 7.64, 13.008], [8.712, 0.802, 5.276], [2.765, 9.2, 11.067], [2.51, 1.845, 7.588], [8.902, 0.772, 9.848], [6.904, 6.214, 12.049], [1.366, 2.965, 13.148], [8.683, 1.648, 23.65], [3.155, 6.877, 19.554], [8.579, 10.306, 19.571], [1.785, 6.704, 18.042], [4.853, 10.466, 18.216], [8.652, 3.398, 21.696], [7.208, 1.486, 19.466], [7.523, 9.722, 17.816], [0.998, 8.634, 23.724], [7.288, 8.616, 19.935], [7.086, 3.471, 17.905], [9.869, 0.01, 17.661], [4.807, 5.136, 22.18], [8.686, 8.64, 23.66], [8.65, 10.387, 21.704], [2.145, 8.97, 16.811], [5.927, 3.389, 21.884], [3.437, 1.64, 23.662], [8.655, 6.898, 21.694], [4.354, 1.714, 20.017], [0.682, 6.892, 21.894], [3.304, 3.52, 19.589], [4.603, 5.196, 19.924], [9.779, 5.11, 20.047], [3.438, 8.631, 23.65], [7.396, 6.889, 23.276], [9.766, 3.366, 18.072], [10.062, 5.144, 22.181], [6.984, 6.841, 18.04], [1.361, 6.406, 15.04], [7.391, 3.394, 23.276], [3.403, 6.869, 21.702], [8.425, 6.899, 19.576], [3.376, 10.335, 19.612], [10.063, 8.639, 22.193], [3.397, 10.393, 21.705], [3.398, 3.38, 21.696], [3.436, 5.127, 23.656], [10.063, 1.641, 22.188], [0.996, 1.642, 23.718], [0.993, 5.142, 23.714], [7.394, 10.391, 23.284], [5.905, 8.576, 18.346], [7.299, 5.092, 19.814], [0.675, 3.391, 21.898], [2.147, 10.387, 23.293], [6.247, 8.637, 23.708], [0.676, 10.389, 21.91], [8.443, 3.292, 19.543], [5.944, 5.105, 18.336], [6.242, 5.14, 23.705], [9.832, 6.935, 18.133], [8.683, 5.148, 23.647], [0.572, 5.087, 18.461], [5.849, 1.768, 18.051], [8.089, 4.972, 15.017], [1.839, 0.69, 18.847], [2.146, 6.883, 23.287], [0.761, 8.483, 18.164], [4.382, 7.028, 17.823], [4.806, 1.641, 22.186], [2.067, 5.177, 19.965], [6.244, 1.646, 23.709], [9.719, 1.576, 20.03], [6.796, 1.002, 16.098], [4.814, 8.635, 22.183], [0.592, 1.795, 17.759], [5.922, 10.39, 21.899], [9.884, 8.75, 19.954], [2.147, 3.387, 23.285], [5.928, 6.886, 21.885], [1.797, 3.345, 18.346], [0.481, 4.894, 16.37], [2.46, 6.564, 13.522], [8.956, 9.639, 14.876], [3.938, 2.192, 14.367], [4.84, 10.385, 13.587], [2.456, 4.511, 15.399], [2.733, 5.08, 12.566], [4.594, 8.543, 20.006], [5.302, 8.888, 16.241], [1.409, 7.433, 12.354], [5.984, 5.208, 15.953], [3.606, 8.055, 16.278], [2.085, 8.632, 19.679], [3.756, 7.62, 14.448], [5.876, 10.219, 15.143], [2.188, 2.732, 14.741], [8.452, 10.402, 16.407], [4.992, 8.387, 13.253], [1.205, 1.83, 15.96], [1.42, 5.256, 15.609], [7.049, 5.083, 15.475]]}, "structure_after_r2SCAN": {"cell_angstrom": [10.5, 10.5, 29.0], "elements": "Si Si Si O Si O Si O O O O Si Si Si Si O O Si O Si Si O O Si O Si O O Si O O Si O Si O Si Si O Si Si Si O O O O O O O O Si O O O O Si O O O O O O O O O O O O O O O O O O Hf Hf O O O O O O O O O Hf O O O O O O O O Hf O O O Hf O Hf O O Hf O Hf Hf Hf O O O Hf O O Hf Hf O O Hf O O Hf Hf O O O Hf Hf O O Hf Hf O Hf O O O O Hf Hf O O Hf O O O Ga O O O O O O O O O Ga O O Ga Ga Ga Ga O C C", "tags": "101111000111011101011101101001101000010001110000010101001001000001010111211112112111222122212111221211221122222222112222112121111211212112121221111111111111111111111", "positions_angstrom": [[1.885, 7.835, 10.91], [4.583, 10.281, 6.201], [5.591, 6.1, 11.144], [0.631, 0.406, 11.252], [8.519, 9.031, 13.363], [8.432, 3.892, 10.143], [7.96, 3.932, 8.587], [3.571, 0.845, 5.444], [2.392, 4.998, 7.706], [0.579, 4.017, 10.986], [5.836, 6.85, 9.74], [8.545, 6.354, 11.942], [2.43, 1.911, 5.96], [4.299, 1.286, 12.973], [4.547, 3.088, 10.562], [2.89, 0.776, 9.862], [4.439, 0.126, 7.804], [1.936, 3.854, 11.907], [9.932, 1.533, 7.46], [9.527, 3.741, 11.347], [9.562, 0.759, 11.323], [4.62, 7.112, 11.984], [4.771, 2.489, 8.982], [2.215, 0.177, 11.169], [5.239, 4.541, 10.825], [3.667, 1.329, 8.606], [2.756, 6.786, 9.97], [2.744, 3.464, 5.532], [8.448, 7.494, 6.758], [6.894, 8.877, 13.713], [2.852, 0.794, 12.501], [3.612, 7.319, 6.488], [0.538, 8.324, 10.105], [7.721, 10.218, 6.02], [0.664, 5.128, 5.84], [2.115, 6.365, 8.537], [6.062, 6.389, 8.227], [9.32, 2.239, 11.948], [2.249, 4.91, 6.081], [8.604, 1.15, 8.313], [9.87, 1.815, 5.856], [2.961, 3.213, 10.8], [8.925, 6.746, 10.419], [9.166, 4.937, 12.391], [9.361, 3.34, 5.518], [0.924, 1.578, 5.391], [7.606, 2.42, 8.129], [9.434, 7.773, 8.036], [8.337, 8.736, 5.718], [10.068, 7.24, 9.389], [4.711, 6.505, 7.367], [5.083, 2.004, 11.718], [7.852, 10.403, 7.632], [8.778, 10.136, 12.21], [9.651, 4.77, 6.262], [9.295, 4.494, 7.835], [0.568, 6.08, 8.935], [6.132, 10.405, 5.675], [3.072, 6.178, 5.432], [4.87, 3.283, 17.838], [4.128, 8.732, 5.902], [7.008, 7.414, 7.452], [8.808, 6.131, 5.928], [6.715, 4.896, 8.216], [2.352, 7.602, 7.498], [8.987, 7.554, 12.937], [8.712, 0.802, 5.276], [2.764, 9.162, 11.142], [2.51, 1.845, 7.588], [8.948, 0.764, 9.83], [6.941, 6.173, 12.046], [1.454, 2.965, 13.16], [8.978, 1.519, 23.472], [3.442, 6.755, 19.389], [8.851, 10.185, 19.4], [2.054, 6.599, 17.891], [5.12, 10.346, 18.044], [8.947, 3.27, 21.517], [7.5, 1.356, 19.296], [7.787, 9.606, 17.656], [1.293, 8.505, 23.545], [7.573, 8.494, 19.768], [7.354, 3.339, 17.746], [10.116, -0.086, 17.516], [5.102, 5.008, 22.002], [8.981, 8.512, 23.481], [8.945, 10.259, 21.525], [2.483, 8.954, 16.813], [6.222, 3.261, 21.705], [3.732, 1.512, 23.484], [8.95, 6.77, 21.516], [4.658, 1.586, 19.836], [0.977, 6.764, 21.716], [3.592, 3.393, 19.419], [4.892, 5.07, 19.75], [10.058, 4.981, 19.884], [3.733, 8.503, 23.472], [7.691, 6.761, 23.098], [10.027, 3.254, 17.911], [10.358, 5.016, 22.003], [7.255, 6.716, 17.869], [1.625, 6.364, 14.999], [7.686, 3.265, 23.098], [3.698, 6.741, 21.524], [8.69, 6.771, 19.401], [3.646, 10.195, 19.432], [10.358, 8.511, 22.015], [3.692, 10.264, 21.527], [3.693, 3.252, 21.518], [3.731, 4.999, 23.478], [10.358, 1.513, 22.01], [1.291, 1.514, 23.54], [1.288, 5.014, 23.536], [7.689, 10.263, 23.106], [6.184, 8.453, 18.165], [7.574, 4.968, 19.639], [0.97, 3.263, 21.719], [2.442, 10.259, 23.115], [6.542, 8.509, 23.529], [0.971, 10.261, 21.732], [8.714, 3.168, 19.372], [6.222, 4.979, 18.154], [6.537, 5.012, 23.527], [10.102, 6.817, 17.988], [8.978, 5.02, 23.469], [0.855, 4.964, 18.31], [6.106, 1.644, 17.906], [8.435, 4.749, 14.961], [2.088, 0.577, 18.773], [2.441, 6.755, 23.109], [1.037, 8.364, 18.06], [4.647, 6.912, 17.651], [5.101, 1.513, 22.008], [2.359, 5.058, 19.799], [6.539, 1.518, 23.531], [10.013, 1.458, 19.854], [7.025, 0.915, 15.97], [5.109, 8.507, 22.005], [0.848, 1.669, 17.665], [6.217, 10.262, 21.721], [10.177, 8.645, 19.788], [2.442, 3.259, 23.106], [6.223, 6.758, 21.707], [2.056, 3.215, 18.229], [0.741, 4.78, 16.237], [2.641, 6.548, 13.42], [9.159, 9.538, 14.753], [4.144, 2.16, 14.304], [4.996, 10.343, 13.497], [2.739, 4.466, 15.304], [2.84, 5.042, 12.491], [4.887, 8.411, 19.83], [5.569, 8.783, 16.095], [1.436, 7.343, 12.349], [6.276, 5.05, 15.77], [3.856, 7.978, 16.177], [2.363, 8.493, 19.574], [3.907, 7.626, 14.354], [6.098, 10.148, 15.014], [2.398, 2.688, 14.674], [8.696, 10.328, 16.268], [5.127, 8.381, 13.155], [1.486, 1.709, 15.879], [1.696, 5.194, 15.513], [7.372, 4.892, 15.36]]}, "run_times": ["melt and quench of 2 cells with the learned potential PET-MAD, 64 runs (165 atoms): 2,053 to 5,381 s each on 4 vCPUs (AMD EPYC, Intel Xeon).", "r²SCAN relaxation, 126 runs (165 atoms): 139 to 1,157 s each on 16 vCPUs (AMD EPYC, Intel Xeon).", "HSE06 single point, 4 runs (165 atoms): 400 to 751 s each on 16 vCPUs (AMD EPYC, Intel Xeon)."]}